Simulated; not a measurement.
{"formula": "NaLiPuCl6", "space_group": "P-31c", "property": "magnetic ordering temperature, exchange couplings and magnons", "method": {"name": "r²SCAN+U (U = 1 eV on Pu) fit to collinear orders' energies, with a classical Monte Carlo", "program": "The DFT code and UppASD 6.0.2", "known_error": "Our tests had too few crystals with such spins to give its error."}, "notes": ["These values belong to the calculated collinear order, which may well not be the real one, and another order would have others.", "The couplings are from the energies of collinear orders, with the relaxed crystal held. 9 runs were made, in cells of up to 36 atoms. The k-meshes have 12 to 32 points. The order's distortion, which is averaged out of the structure, is left out of these runs too. It lowers the calculated order, so the model can understate that order's stability and its ordering temperature.", "The Curie–Weiss temperature is much rougher than an ordering temperature, and can have the wrong sign where couplings compete.", "With the same couplings, quantum spins S would have mean-field and Curie–Weiss temperatures (S + 1)/S times as large as these classical ones.", "With a U the couplings and magnons may still be too strong. Classical spins order too low, which can hide that in the temperature.", "The remaining notes are on the crystal's structure and ground state.", "An order of f orbitals can distort a crystal far more here than it really does.", "r²SCAN+U can choose the wrong magnetic order, or give one to a crystal that really has none."], "caution": "Some of these results are doubtful; see the notes after them.", "structure": {"cell": {"a": 6.628, "c": 12.293}, "sites": [["Na", "2b", 0, 0, 0], ["Li", "2c", "1/3", "2/3", 0.25], ["Pu", "2d", "2/3", "1/3", 0.25], ["Cl", "12i", -0.0034, 0.3497, 0.632]], "relaxed_in": "r²SCAN+U (U = 1 eV on Pu)", "starting_structure": "a calculated one from the Alexandria database"}, "values": {"curie_temperature_K": null}, "ground_state": {"method": "r²SCAN+U", "program": "dft", "energy_above_hull_meV_per_atom": 0, "magnetic_order": "ferromagnetic", "kind_of_order_is_decided_in_this_method": false}, "notes_on_the_results": {"notes": ["Because of the f moments of Pu, none of the figures below is given as a value.", "They are fitted to E = −Σ J e·e over pairs of unit vectors, so a positive J favours parallel spins. There are 2 couplings, out to 7.2 Å, which take in those of longer bonds. The fit misses the energies by 0.01 meV per spin, where those energies span 0.28 meV per spin. The spins are Pu 4.0 μB, by the orders' net moments. Spin–orbit coupling is left out, and the functional describes the f moments of Pu badly, so what follows may be far from the truth.", "The chief couplings in meV, each with the first atom's number of such neighbours: Pu–Pu +0.06 (6 at 6.63 Å), +0.01 (6 at 7.24 Å).", "All of one atom's couplings add up to: Pu +0.42 meV.", "In the model this order is stable against every small turn, so no spiral, canting or other order lies lower.", "In a classical Monte Carlo (UppASD) it orders at 1.1 K, against 1.6 K in mean field. The Curie–Weiss temperature is +1.6 K for these classical spins.", "Magnons, by UppASD's linear spin-wave theory without anisotropy: their band is 0.31 meV wide, and the stiffness D of ħω = Dq² is 1.2 meV Å², the geometric mean of three principal values that run from 0.36 to 2.2. That is an exchange stiffness A of 0.01 pJ/m.", "The remaining notes are on the crystal's structure and ground state.", "The ground state's moments on plutonium are the spins alone, without the orbital moments that spin–orbit coupling brings. The real moments on plutonium, and their order, may be quite different, or they may vanish.", "The magnetic order is undecided, since the lowest states are too close to rank with confidence.", "The gap depends on the order: in r²SCAN+U and on the same k-points, another state, with opposed spins and no net moment, has a gap that is 0.05 eV wider.", "An order of the f orbitals strains the crystal by up to 1.2% and shifts atoms by up to 0.05 Å, which is averaged out in the structure that is given."]}, "run_times": {"this_property": ["r²SCAN+U single point, 2 runs (18 atoms, 32 k-points, spin-polarised): 2.1 to 2.9 min each on 4 vCPUs (Intel Xeon).", "r²SCAN+U single point, 7 runs (36 atoms, spin-polarised): from 35 s (12 k-points) to 91 s (16 k-points) on 16 vCPUs (Intel Xeon), summing to 7.8 min.", "UppASD, classical Heisenberg Monte Carlo temperature scan with the model's ground state and spin waves (2 spins and 12 couplings per cell, supercells of some thousands of spins): 23 s on 16 vCPUs (AMD EPYC).", "Together these used 2.5 vCPU-hours."]}}